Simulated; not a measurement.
{"formula": "CoMo2Sb2O10", "space_group": "C2/c", "property": "magnetic ordering temperature, exchange couplings and magnons", "method": {"name": "r²SCAN+U (U = 2.3 eV on Co and 2.7 eV on Mo) fit to collinear orders' energies, with a classical Monte Carlo", "program": "The DFT code and UppASD 6.0.2", "known_error": "On oxides and fluorides with a U it was mostly too low, and came within a quarter of the measured ordering temperature for 7 of 9 in our first test but only 1 of 11 in a second, where it gave 0.1 to 2 times the measured one, and it was far too high for a ferromagnetic iodide."}, "notes": ["These values belong to the calculated collinear order, which may well not be the real one, and another order would have others.", "The couplings are from the energies of collinear orders, with the relaxed crystal held. 13 runs were made, in cells of up to 60 atoms. The k-meshes have 15 to 25 points.", "The model leaves out anisotropy, which can hold a collinear order against a small gain.", "The Curie–Weiss temperature is much rougher than an ordering temperature, and can have the wrong sign where couplings compete.", "A coupling's neighbours are the number of such pairs that an atom of its first site has, on average.", "With the same couplings, quantum spins S would have mean-field and Curie–Weiss temperatures (S + 1)/S times as large as these classical ones.", "With a U the couplings and magnons may still be too strong. Classical spins order too low, which can hide that in the temperature.", "The values leave out spin–orbit coupling.", "The remaining notes are on the crystal's structure and ground state.", "In our tests on oxides, the gap in r²SCAN with a U missed measured ones by 0.5 eV on average, and was about as often too wide as too narrow.", "r²SCAN+U can choose the wrong magnetic order, or give one to a crystal that really has none."], "caution": "Some of these results are doubtful; see the notes after them.", "structure": {"cell": {"a": 27.614, "b": 5.825, "c": 5.019, "beta": 94.74}, "sites": [["Co", "4e", 0, 0.1608, 0.25], ["Mo", "8f", 0.0825, 0.3097, 0.7723], ["Sb", "8f", 0.1915, 0.2943, 0.2047], ["O", "8f", 0.0399, 0.1285, 0.9224], ["O", "8f", 0.048, 0.3873, 0.4515], ["O", "8f", 0.1232, 0.4076, 0.0991], ["O", "8f", 0.1257, 0.1251, 0.6782], ["O", "8f", 0.2129, 0.4053, 0.8636]], "relaxed_in": "r²SCAN+U (U = 2.3 eV on Co and 2.7 eV on Mo)", "starting_structure": "a calculated one from the Open Quantum Materials Database"}, "values": {"curie_temperature_K": null, "mean_field_temperature_K": null, "curie_weiss_temperature_K": 0.85, "model_keeps_the_order": false, "magnon_bandwidth_meV": null, "mean_spins_with_what_they_induce_μB": {"Co": 3.0}, "chief_couplings": [{"pair": "Co–Co", "distance_Å": 3.13, "neighbours": 2, "J_meV": 1.1}, {"pair": "Co–Co", "distance_Å": 4.68, "neighbours": 2, "J_meV": -0.03}, {"pair": "Co–Co", "distance_Å": 5.02, "neighbours": 2, "J_meV": -0.95}, {"pair": "Co–Co", "distance_Å": 5.83, "neighbours": 2, "J_meV": -0.02}]}, "ground_state": {"method": "r²SCAN+U", "program": "dft", "energy_above_hull_meV_per_atom": 80, "magnetic_order": "ferromagnetic", "kind_of_order_is_decided_in_this_method": false}, "notes_on_the_results": {"notes": ["They are fitted to E = −Σ J e·e over pairs of unit vectors, so a positive J favours parallel spins. There are 5 couplings, out to 13.9 Å, which take in those of longer bonds. Of the couplings, 1 is too small to tell from none, and taken as none. The fit misses the energies by 0.01 meV per spin, where those energies span 3.0 meV per spin. One of the orders lies 0.86 meV per spin below the calculated order.", "All of one atom's couplings add up to: Co +0.22 meV.", "Cooled in UppASD, the model ends in a spiral or canted state, 1.0 meV per spin below this order. That gain is 90.3% of the cooled state's energy. In that state the Co–Co pairs at 3.13 Å that are parallel in this order have a mean cosine of +0.27, and the Co–Co pairs at 5.02 Å that are parallel in this order have a mean cosine of −0.85.", "In a classical Monte Carlo (UppASD) the cooled state orders at 1.5 K, against 8.8 K in mean field. Since that state isn't the collinear order that was calculated, neither of its temperatures is given as a value. In one direction its order has next to no stiffness, since its layers or chains are hardly coupled or since couplings cancel, and a lone layer or chain of such spins never quite orders. So the Monte Carlo's figure is only an estimate: the temperature at which the order spreads across the finite sample that was simulated, or across one of its layers. Whether and where the real crystal orders would depend on its anisotropy and on quantum fluctuations, which are left out.", "The remaining notes are on the crystal's structure and ground state.", "The magnetic order is undecided, since the lowest states are too close to rank with confidence.", "The gap depends on the order: in r²SCAN+U and on the same k-points, another state, with opposed spins and no net moment, has a gap that is 0.24 eV wider."]}, "run_times": {"this_property": ["r²SCAN+U single point, 13 runs (spin-polarised): from 8 s (30 atoms, 25 k-points) to 49 s (60 atoms, 18 k-points) on 16 vCPUs (AMD EPYC), summing to 6.8 min.", "UppASD, classical Heisenberg Monte Carlo temperature scan with the model's ground state (2 spins and 8 couplings per cell, supercells of some thousands of spins): 52 s on 16 vCPUs (AMD EPYC).", "Together these used 2.0 vCPU-hours."]}}